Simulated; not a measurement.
{"material": "amorphous Si₆₈Al₂₁B₁₁ oxide", "nominal_atomic_percent": {"Al": 7.39, "B": 3.87, "O": 64.79, "Si": 23.94}, "how_its_cells_were_made": "The learned potential PET-MAD-S 1.6 cooled 6 melts of about 100 atoms (starting temperature 3900 to 4500 K) at 110 to 120 K/ps, with its pressure corrected to DFT's, to 45% of their starting temperature, and then to 300 K in a few ps. VASP, in r²SCAN+rVV10 without spin, then relaxed each glass's atoms and volume at 0 K. Springs kept the hot anions from pairing. So fast a quench leaves more disorder than a real glass has, and the composition may really crystallise or unmix.", "cell": "Number 4 of 6. One cell's values scatter about the glass's.", "atoms_in_the_cell": {"Al": 8, "B": 4, "O": 66, "Si": 24}, "structure": {"method": "A learned potential's quench, last relaxed in r²SCAN+rVV10 by our DFT code.", "cubic_cell_side_angstrom": 11.376, "positions_angstrom": {"Al": [[4.21, 6.1, 11.29], [10.24, 6.95, 4.87], [2.51, 4.24, 9.35], [0.53, 1.64, 0.85], [4.32, 8.32, 4.03], [2.99, 7.8, 1.64], [0.45, 9.97, 9.14], [1.52, 7.41, 4.72]], "B": [[9.24, 0.7, 8.92], [7.35, 3.04, 1.02], [8.04, 8.19, 8.91], [10.21, 6.96, 2.16]], "O": [[6.83, 1.26, 4.33], [3.09, 4.99, 7.91], [0.44, 1.61, 2.53], [3.93, 3.51, 1.65], [9.11, 11.02, 9.79], [11.0, 5.84, 1.9], [0.21, 1.83, 5.08], [4.84, 7.92, 2.32], [0.38, 6.08, 4.33], [1.03, 6.68, 7.87], [1.47, 8.28, 0.94], [3.57, 7.56, 8.05], [6.24, 3.36, 0.29], [2.02, 9.33, 9.12], [8.52, 2.91, 0.33], [5.15, 7.19, 5.0], [1.8, 1.34, 7.08], [4.33, 1.75, 11.12], [0.01, 8.3, 5.35], [3.16, 6.0, 1.39], [3.89, 7.88, 11.23], [1.84, 2.69, 9.31], [8.07, 6.97, 8.32], [9.51, 6.34, 6.24], [2.6, 7.98, 3.44], [4.67, 9.5, 9.19], [4.69, 0.78, 5.91], [2.4, 0.15, 4.88], [9.22, 9.68, 5.99], [9.36, 1.58, 3.54], [8.61, 10.07, 0.76], [8.07, 4.51, 7.36], [9.55, 7.15, 3.32], [4.44, 9.94, 4.48], [10.24, 0.8, 0.38], [8.2, 8.23, 10.29], [0.24, 10.81, 6.04], [11.3, 7.42, 10.18], [3.98, 4.43, 10.58], [1.9, 0.84, 0.3], [10.23, 7.93, 1.18], [6.92, 11.02, 6.4], [11.17, 3.0, 0.01], [0.44, 0.34, 9.08], [9.46, 1.96, 9.42], [3.35, 10.0, 6.88], [7.44, 7.85, 1.53], [10.86, 9.19, 7.93], [6.14, 9.43, 11.34], [10.23, 5.5, 8.69], [2.58, 6.73, 5.83], [6.48, 5.96, 3.15], [1.31, 5.28, 10.04], [4.11, 5.07, 3.77], [6.06, 4.77, 5.58], [7.79, 9.33, 8.19], [1.74, 4.39, 2.82], [5.78, 6.1, 0.59], [6.64, 2.38, 6.68], [11.08, 9.77, 10.93], [9.0, 0.39, 7.62], [7.3, 2.87, 2.36], [3.06, 0.45, 9.3], [10.69, 3.79, 3.57], [3.82, 10.51, 0.11], [8.15, 3.48, 4.84]], "Si": [[1.16, 0.72, 5.75], [6.16, 6.95, 1.9], [7.92, 2.3, 3.75], [1.74, 1.23, 8.69], [3.36, 9.15, 8.26], [5.47, 5.74, 4.44], [4.64, 9.31, 10.78], [0.09, 8.21, 0.18], [9.79, 2.32, 10.97], [9.73, 10.72, 11.22], [9.0, 5.82, 7.66], [0.27, 4.97, 3.11], [4.64, 3.23, 0.23], [0.27, 6.17, 9.2], [2.59, 6.43, 7.4], [7.24, 3.81, 6.16], [6.28, 1.02, 5.85], [10.87, 2.16, 3.68], [3.25, 0.54, 10.91], [3.26, 4.73, 2.46], [8.23, 10.4, 7.07], [10.8, 9.5, 6.37], [7.61, 8.86, 0.28], [3.75, 10.89, 5.55]]}}, "density": {"method": "The volume that VASP's r²SCAN+rVV10 gave after the learned potential's quench.", "known_error": "It was 4% from the measured density (root mean square) in 45 oxide glasses and dense films.", "g_per_cm3": 2.24}, "thermal_conductivity": {"method": "Calculated by the harmonic theory of Allen and Feldman, in r²SCAN+rVV10 without spin, by our plane-wave PAW DFT code. That relaxed the cell's atoms again at its volume, to 0.003 eV/Å, and found its force constants by perturbation theory, at 500 eV and Γ. They were interpolated to 4×4×4 wavevectors, with the long-ranged forces of the Born charges. A mode's diffusivity sums its couplings to the others by the heat flux, and we gave that sum's delta function a Gaussian's standard deviation of 1.5 meV, which is four spacings of the lower half of the modes. The modes have Bose–Einstein statistics, and the structure is frozen at every temperature. Anharmonicity, the long free paths of sound waves, any electrons' heat and a film's interfaces are left out.", "known_error": "It usually reads low, and it failed its check on films. For about 55 bulk oxide glasses at room temperature, it gave a median 0.8 of the measured value, and 0.65 to 1.1 for eight in ten. About a quarter of those were measured as diffusivities, which we multiplied by our own heat capacities. For 19 oxide and nitride films the median was 0.8 too, but that range was 0.5 to 1.6, and it predicted the changes between one laboratory's films no better than assuming none. In–Zn and In–Ga–Zn oxides read 0.45 to 0.75, and no oxide of Hf or Zr could be checked. Other temperatures are nearly unchecked, and the cold values can be much lower still, as Si₃N₄'s was at 100 K.", "at_300_k_w_per_m_k": 0.816, "along_x_y_and_z_at_300_k_w_per_m_k": [0.804, 0.843, 0.8], "by_temperature_w_per_m_k": {"100 K": 0.399, "150 K": 0.557, "200 K": 0.67, "250 K": 0.753, "300 K": 0.816, "400 K": 0.902, "500 K": 0.956, "600 K": 0.991}}, "dielectric_response": {"method": "Perturbation theory in r²SCAN+rVV10 by our DFT code, on a shifted 2×2×2 mesh, with the ions' part from the harmonic modes at Γ. One soft mode can dominate that part in a cell.", "known_error": "These weren't themselves checked against measurements. In 356 oxide cells both constants were a median 2% above those of a method in VASP, whose static constant erred by about 25% against measured oxides. That one was 1.6 to 1.8 times too high for five of nine films with much La or Zr, and only 0.4 to 0.6 of the four highest measured constants, those of Nb₂O₅, SrTa₂O₆, LaLuO₃ and a bismuth borate.", "electronic_dielectric_constant": 2.19, "static_dielectric_constant": 4.09, "mean_born_charges_e": {"Al": 2.58, "B": 2.27, "O": -1.61, "Si": 3.18}}, "run_times": ["r²SCAN+rVV10 relaxation, perturbation theory with a field and Allen–Feldman sums in our DFT code (102 atoms): 490 s on 16 vCPUs (AMD EPYC)."]}